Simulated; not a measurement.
{"formula": "SbO(AsO4)", "space_group": "P2_12_12_1", "property": "self-trapping of a carrier as a small polaron", "of": {"carrier": "electron"}, "method": {"name": "r²SCAN supercell at one k-point, searched from several distortions in PBEsol, with the carrier's self-interaction avoided by taking its energy from an orbital of the distorted, neutral cell and its forces from a run with a twentieth of it, and corrected for the cell's size", "program": "VASP 6.6.1, with our DFT code for the permittivities, and pydefect 0.10.1 for the correction", "known_error": "In 34 cases in oxides and halides, of which only three were free holes, it agreed with measurement on whether a carrier traps itself."}, "notes": ["A starting distortion around a single atom was calculated for Sb and As, and for no other element.", "Only a few of the crystal's bonds and sites were distorted, so a trap elsewhere isn't ruled out.", "The values leave out spin–orbit coupling.", "The remaining notes are on the crystal's structure and ground state.", "The gap in r²SCAN is typically 20 to 30% too narrow, by our tests."], "caution": "The crystal's structure or ground state is in some doubt; see the notes after the results.", "values": {"trapping_energy_eV": 0.0}, "structure": {"cell": {"a": 4.923, "b": 8.789, "c": 9.215}, "sites": [["Sb", "4a", 0.1171, 0.152, 0.3972], ["As", "4a", 0.1069, 0.5291, 0.7879], ["O", "4a", 0.0503, 0.5011, 0.9675], ["O", "4a", 0.0797, 0.8243, 0.0283], ["O", "4a", 0.1778, 0.6123, 0.2454], ["O", "4a", 0.1869, 0.0201, 0.8061], ["O", "4a", 0.2226, 0.706, 0.7494]], "relaxed_in": "r²SCAN", "starting_structure": "a calculated one from the Materials Project"}, "ground_state": {"method": "r²SCAN", "program": "our DFT code", "energy_above_hull_meV_per_atom": 0, "magnetic_order": "none"}, "notes_on_the_results": {"notes": ["The supercell has 56 atoms, and its images lie 9.8 Å apart. In that cell, at one mean-value k-point, away from Γ, VASP relaxed three starting distortions with PBEsol, in which none bound the electron, and then the likeliest that hadn't stayed localised with r²SCAN. In r²SCAN, at that k-point, the undistorted cell's lowest empty orbital is 57% on O, 28% on Sb and 14% on As, counting only what lies within spheres about the atoms, which would miss much of it if it is s-like.", "No self-trapped electron was found. Held on and around one As (one with 4 O neighbours), it costs 0.6 eV more than a free one in PBEsol. From the likeliest other starting structure it spread too far to count as localised in both functionals, even when the forces that it exerts on the atoms were artificially increased. So the trapping energy is given as 0. A large polaron, wider than the cell, isn't ruled out.", "The remaining notes are on the crystal's structure and ground state.", "Only estimates put some other structures of this formula higher, so one may still be lower. They rest partly on a stored DFT result in our DFT code's r²SCAN+rVV10, shifted by a fit to the scale of our DFT code's r²SCAN, and partly on a structure that a learned potential relaxed, and DFT didn't."]}, "run_times": {"this_property": ["Our DFT code, r²SCAN single point (28 atoms, 24 k-points): 16 s on 4 vCPUs (AMD EPYC).", "Our DFT code, r²SCAN DFPT Γ-point phonons, permittivity and Born charges with their ground state (28 atoms, 54 k-points, further k-points of its own for the field's response): 2.5 min on 16 vCPUs (AMD EPYC).", "pydefect, finite-size charge corrections, 3 runs: 3 s each on 4 vCPUs (AMD EPYC), summing to 9 s."]}}